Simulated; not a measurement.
{"formula": "ScMo2AlC2", "space_group": "P6_3/mmc", "property": "plasma frequency and Fermi velocity", "method": {"name": "r²SCAN", "program": "The DFT code and BoltzTraP2 26.3.1", "known_error": "In our tests on 28 metals, its plasma frequencies missed the measured ones by 13% in the median and were mostly too high, most of all in the magnets Fe and FeSn, at 1.7 and 2.6 times the measured."}, "notes": ["BoltzTraP2 interpolated the bands from 704 irreducible k-points. The sums over the Fermi surface are at 300 K, without spin–orbit coupling. The plasma frequency is Drude's, unscreened. All electrons are taken to have one mean free path λ, which isn't calculated. Correlations that make electrons heavier are left out."], "values": {"plasma_frequency_eV": 2.75, "rms_fermi_velocity_1e5_m_per_s": 2.67, "resistivity_times_mean_free_path_1e-16_ohm_m2": 21.0, "lowest_plasma_frequency_eV": 2.33, "highest_plasma_frequency_eV": 2.93, "resistivity_times_mean_free_path_along_best_axis_1e-16_ohm_m2": 19.3, "resistivity_times_mean_free_path_along_worst_axis_1e-16_ohm_m2": 25.7}, "structure": {"cell": {"a": 3.04, "c": 19.079}, "sites": [["Sc", "2a", 0, 0, 0], ["Mo", "4f", "1/3", "2/3", 0.1377], ["Al", "2b", 0, 0, 0.25], ["C", "4f", "1/3", "2/3", 0.5759]], "relaxed_in": "r²SCAN", "starting_structure": "a calculated one from the Open Quantum Materials Database"}, "ground_state": {"method": "r²SCAN", "program": "dft", "energy_above_hull_meV_per_atom": 3, "magnetic_order": "none"}, "notes_on_the_results": {"notes": ["The plasma frequency is 2.93 eV in the ab plane and 2.33 along c, with a root mean square of 2.75. On their own k-mesh, these sums have 0.51 states per eV and atom at the Fermi level.", "The resistivity times λ is 19.3 × 10⁻¹⁶ Ω m² in the ab plane and 25.7 along c, with a harmonic mean of 21.0."]}, "run_times": {"this_property": ["r²SCAN single point with band energies (12 atoms, 338 k-points, bands at 54 k-points): 14 s on 4 vCPUs (AMD EPYC).", "r²SCAN single point with band energies, 6 runs (12 atoms, 338 k-points): from 8 s (bands at 156 k-points) to 18 s (bands at 704 k-points) on 16 vCPUs (AMD EPYC), summing to 80 s.", "BoltzTraP2, band interpolation and Boltzmann transport, 4 runs (12 atoms): from 5 s (11 bands, 54 irreducible k-points) to 10 s (12 bands, 704 irreducible k-points) on 4 vCPUs (AMD EPYC), summing to 29 s.", "Together these used 24 vCPU-minutes."]}}